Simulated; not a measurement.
{"formula": "SrCu2GeSe4", "space_group": "I222", "property": "infrared spectrum", "method": {"name": "r²SCAN, from the harmonic vibrations at Γ and the Born charges", "program": "dft", "known_error": "In our tests of r²SCAN on 200 measured infrared and Raman lines of 41 crystals, half of the frequencies were within 1.6% and nine in ten within 7%, soft ones worst, but no intensity was compared with a measurement."}, "notes": ["By symmetry, the optical modes are 4A, seen in Raman spectra alone; and 5B1 + 6B2 + 6B3, seen in both Raman and infrared spectra.", "Only a few kinds of bond are examined in naming a mode's motion, so it may also stretch others.", "The lines are at their harmonic, transverse frequencies, and a negative one is imaginary. Stability away from Γ wasn't calculated. Intensities are areas, averaged over directions and for a mole of the formula as it's written. A relative one has the largest as 100, and is null where symmetry forbids the line. Brackets give the direction of the field that is absorbed. Only the main shares of the kinetic energy are given.", "The remaining notes are on the crystal's structure and ground state.", "r²SCAN puts Cu's and Ag's filled d levels too high, so such a compound's gap is typically 0.6 to 1.1 eV too narrow, and can close."], "caution": "Some of these results are doubtful; see the notes after them.", "structure": {"cell": {"a": 6.567, "b": 7.32, "c": 8.049}, "sites": [["Sr", "2a", 0, 0, 0], ["Cu", "4j", 0, 0.5, 0.1637], ["Ge", "2c", 0, 0, 0.5], ["Se", "8k", 0.2125, 0.1836, 0.6707]], "relaxed_in": "r²SCAN", "starting_structure": "a calculated one from the Alexandria database"}, "values": {"infrared_active_lines": 17, "strongest_line_cm-1": null}, "ground_state": {"method": "r²SCAN", "program": "dft", "energy_above_hull_meV_per_atom": 58, "magnetic_order": "none"}, "notes_on_the_results": {"notes": ["In r²SCAN the gap is only 0.10 eV, just under our limit of 0.1 eV, below which the response to a field may not be converged. So the spectrum's numbers are only as calculated, and the instability is unsure too. None but the number of lines counts as a value.", "The second strongest line, at 147 cm⁻¹, is 97% as strong as the strongest, so a small error could make them change places.", "The Born charges, as means over directions and each element's atoms, are 2.72 for Sr, 0.88 for Cu, 2.58 for Ge and −1.76 for Se. A line's dipole needn't follow from the mean Born charges, since their principal values run from 0.67 to 1.26 for Cu, from 2.07 to 2.97 for Ge and from −2.16 to −1.22 for Se.", "An imaginary frequency means that in r²SCAN the crystal would distort along that vibration. Moving the atoms along the vibration at 37i cm⁻¹ would lower the space group to C2.", "The highest longitudinal wave lies at 283 cm⁻¹.", "The remaining notes are on the crystal's structure and ground state.", "Another structure of this formula, one from the Materials Project in space group Ama2, lies 47 meV per atom below the crystal."]}, "run_times": {"this_property": ["r²SCAN DFPT Γ-point phonons, permittivity and Born charges with their ground state (8 atoms, 6×6×6 k-mesh, further k-points of its own for the field's response): 74 s on 16 vCPUs (AMD EPYC).", "r²SCAN DFPT Γ-point phonons with their ground state (8 atoms, 768 k-points): 1.8 min on 16 vCPUs (AMD EPYC).", "Together these used 48 vCPU-minutes."]}}